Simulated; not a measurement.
{"formula": "B6O", "space_group": "Cmcm", "property": "Bader charges", "method": {"name": "r²SCAN, with Bader's analysis of the density", "program": "our DFT code", "known_error": "In our tests on over 100 crystals, our DFT code's and VASP's mean charges of an element differed by 0.01 e in the median, and by about 0.3 e at most, in perchlorates, where our DFT code's match a calculation with all the electrons."}, "notes": ["Sites are numbered by element in the order of the structure's list, and are given only where an element's atoms differ by 0.05 e or more.", "A Bader charge is not an oxidation state: in a salt it's usually smaller, and in an alloy it also counts how the atoms share the space.", "Our own script averages the atoms' charges, and gives any maximum of the density on a bond between two like atoms of a non-metal or metalloid to those atoms.", "The remaining notes are on the crystal's structure and ground state.", "The gap in r²SCAN is typically 20 to 30% too narrow, by our tests."], "values": {"mean_charges_e": {"B": 0.28, "O": -1.65}, "charges_of_unlike_sites_e": {"B1": 0.1, "B2": 0.47, "B3": 0.09, "B4": 0.11, "B5": 0.45}, "mean_basin_volumes_Å3": {"B": 6.6, "O": 11.5}}, "structure": {"cell": {"a": 5.372, "b": 8.749, "c": 8.704}, "sites": [["B", "8f", 0, 0.0494, 0.0834], ["B", "8f", 0, 0.2559, 0.0876], ["B", "8g", 0.1653, 0.3242, 0.25], ["B", "8g", 0.1658, 0.9875, 0.25], ["B", "16h", 0.2373, 0.3454, 0.6492], ["O", "8f", 0, 0.3403, 0.561]], "relaxed_in": "r²SCAN", "starting_structure": "a calculated one from the Open Quantum Materials Database"}, "ground_state": {"method": "r²SCAN", "program": "our DFT code", "energy_above_hull_meV_per_atom": 0, "magnetic_order": "none"}, "run_times": {"this_property": ["Our DFT code, r²SCAN single point with Bader charges (28 atoms, 180 k-points): 12 s on 16 vCPUs (AMD EPYC)."]}}